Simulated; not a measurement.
{"material": "amorphous SiO₂/largely crystalline HfO₂ with an oxide layer of 75% W and 25% Lu", "family": "dipole layers between amorphous silica and largely crystalline hafnia", "design": {"dopant": "Lu", "codopant": "W", "share": 75}, "added_cations_1e14_per_cm2": {"Lu": 1.81, "W": 5.44}, "method": "Learned potentials made this structure. NEP89 quenched the two films, and PET-MAD relaxed them, and then, with every mass set to 25 u, melted the middle of the stack at 5000 K, held it at 3200 K for 4.5 ps, cooled it to 1400 K in 9 ps and then to 100 K, and relaxed it. r²SCAN at 500 eV (PAW, Γ point, dipole correction) then relaxed it for up to 12 steps, towards 0.12 eV/Å. Atoms tagged 0 stayed where the potentials put them, and those tagged 2 moved as one body. The undoped stacks' and crystalline oxides' values were calculated beforehand in the DFT code, with the same PAW files. A threshold shift is the vacuum step of a blank, which is the same stack with a layer of HfO₂, less this stack's.", "check_against_measurements": "This method missed its check: for six elements, differences between mean shifts were 0.32 V off, where 0.25 was allowed and predicting no change gives 0.44. That supports a large change's direction, and not its size. The other quantities are unchecked. No measured shift was compared for Lu. No measured shift was compared for W.", "limits": "There is no silicon channel, gate metal or fixed charge, and the layer was put at the interface by hand. The potentials have no explicit long-range electrostatics. PET-MAD's energies favour large dipoles more than r²SCAN's do, so it probably exaggerates differences between layers. The slab's free faces can set its gap. The melt's height is fixed by an assumed volume for each oxide, which the added thickness mostly repeats.", "note": "This is one small glass. Its step scatters from glass to glass by 0.6 to 1.2 V, depending on the layer, so only the mean of many is a prediction. A state's shares are as the DFT code divides it among the atoms, and another division would give other shares.", "zero_of_the_shifts": "The blank only adds HfO₂ to HfO₂, which should shift nothing, yet its vacuum step lies 0.26 ± 0.05 V from that of the stack with no layer, for an unknown cause. So the zero of these shifts is unsure by about that much, and those from the blank were mostly more negative than the measured ones. This layer's mean shift is negative from the blank and positive from the stack with no layer, so the calculation doesn't show which way it moves a threshold.", "threshold_shift_of_all_cells_V": {"mean": -0.038, "standard_error": 0.074, "cells": 126, "mean_from_the_stack_with_no_layer": 0.243}, "r2SCAN": {"vacuum_step_hafnia_less_silica_eV": -0.862, "slab_gap_eV": 2.526, "highest_filled_state_shares": {"O": 0.96, "Si": 0.0, "Hf": 0.04, "W": 0.0, "Lu": 0.0}, "lowest_empty_state_shares": {"O": 0.36, "Si": 0.0, "Hf": 0.05, "W": 0.59, "Lu": 0.0}, "threshold_shift_V": -0.507, "largest_force_left_eV_per_angstrom": 0.111, "dopants": {"Lu": {"effective_coordination_number": 4.7, "oxygen_bond_angstrom": 2.169, "share_of_its_oxygens_on_Si": 0.22, "share_of_its_oxygens_on_Hf": 0.22}, "W": {"effective_coordination_number": 4.39, "oxygen_bond_angstrom": 1.823, "share_of_its_oxygens_on_Si": 0.23, "share_of_its_oxygens_on_Hf": 0.38}}, "Si_O_Si_bridges": 43, "oxygens_on_one_Si": 10, "O_O_bonds": 0}, "structure_from_the_learned_potentials": {"cell_angstrom": [10.5, 10.5, 30.0], "elements": "O O Si O O O O Si Si O O Si O O O Si O O Si Si Si O O Si O O O Si O O Si Si O O O O O Si Si O O O Si Si O O Si O O Si O O O O O O O O O Si O Si Si O O O O Si Si O O Si Hf O O O Hf Hf O O O Hf O Hf O Hf Hf O O Hf Hf O O O O Hf O O O O Hf Hf O Hf Hf O O O O O O O O O Hf Hf Hf Hf O O O O O Hf O O Hf O O O O Hf O O O Hf Hf O O O Hf O O O O O O O W O O O W W O O W W O O O Lu O O O O Lu O W O O O O", "tags": "10001011101011000110110111110011001110110101000100010101111001010000100011221212111121222222212221121212211211221112122212211111111212221122122111111111111111111111111111111", "positions_angstrom": [[0.664, 2.209, 10.011], [0.514, 7.755, 7.866], [7.578, 5.099, 5.904], [5.448, 2.96, 7.258], [0.962, 9.519, 12.722], [6.96, 9.418, 5.687], [9.802, 0.229, 11.075], [0.946, 3.082, 11.349], [3.379, 0.09, 9.381], [1.35, 4.02, 5.32], [9.389, 8.214, 10.864], [0.034, 3.964, 6.304], [5.935, 3.614, 14.342], [1.889, 1.029, 15.906], [3.249, 5.728, 5.55], [6.077, 6.374, 8.158], [7.47, 6.648, 5.33], [9.848, 6.06, 9.562], [9.788, 1.363, 9.938], [3.808, 7.034, 6.314], [8.782, 4.431, 12.444], [10.11, 3.868, 11.75], [5.039, 7.69, 5.485], [7.366, 2.115, 11.302], [2.05, 4.194, 11.026], [7.386, 9.789, 10.55], [8.532, 2.312, 10.212], [4.884, 5.233, 10.473], [6.71, 7.757, 7.591], [0.316, 5.029, 7.496], [6.284, 0.112, 9.625], [2.491, 10.057, 12.371], [4.504, 6.445, 7.688], [2.979, 3.756, 7.391], [2.803, 0.454, 13.724], [2.685, 0.188, 10.878], [8.732, 5.972, 11.978], [4.164, 3.02, 8.215], [9.836, 6.702, 11.038], [7.608, 1.161, 12.577], [4.05, 3.232, 5.067], [1.985, 6.079, 9.17], [5.555, 2.891, 5.652], [8.753, 9.568, 11.476], [9.461, 0.794, 8.498], [3.743, 1.508, 8.624], [9.966, 0.881, 6.968], [4.831, 9.879, 9.632], [0.534, 10.145, 6.656], [2.902, 4.169, 5.8], [2.411, 9.718, 8.395], [6.05, 6.101, 9.748], [6.595, 4.036, 5.14], [7.446, 3.594, 12.017], [0.008, 2.388, 6.692], [6.114, 1.562, 10.417], [3.364, 8.679, 12.454], [3.916, 6.411, 13.73], [0.92, 6.558, 11.544], [0.559, 6.25, 8.506], [9.084, 4.483, 5.738], [3.424, 7.947, 13.912], [1.488, 8.949, 7.31], [4.508, 3.963, 9.534], [8.576, 0.774, 6.158], [6.12, 1.372, 5.477], [6.996, 5.216, 7.439], [7.029, 0.372, 6.413], [2.122, 5.785, 10.743], [2.605, 8.134, 6.424], [6.599, 0.377, 8.037], [6.583, 7.89, 5.966], [3.706, 5.348, 19.466], [0.003, 7.87, 18.788], [6.588, 5.63, 24.925], [1.669, 0.382, 23.119], [6.298, 3.966, 21.079], [2.78, 9.129, 23.401], [8.878, 4.141, 14.031], [9.446, 3.881, 22.92], [9.402, 2.802, 18.12], [1.285, 7.871, 17.273], [7.644, 2.326, 21.247], [0.98, 4.089, 21.018], [4.146, 2.132, 24.889], [3.609, 10.364, 15.765], [0.194, 0.379, 24.506], [4.199, 0.383, 22.925], [9.394, 2.132, 24.88], [2.783, 2.132, 23.41], [8.03, 5.63, 23.397], [9.393, 5.635, 24.876], [6.59, 9.125, 24.925], [2.203, 2.112, 21.35], [1.337, 2.13, 24.933], [5.445, 0.377, 24.51], [4.196, 3.879, 22.926], [10.45, 9.004, 21.003], [5.286, 10.097, 17.107], [6.915, 3.878, 23.118], [6.385, 7.319, 20.945], [5.443, 7.377, 24.503], [5.039, 8.245, 19.841], [5.444, 3.878, 24.511], [8.032, 2.129, 23.402], [2.112, 3.966, 19.369], [10.476, 5.709, 20.663], [1.666, 3.88, 23.119], [4.618, 3.413, 20.077], [1.768, 0.47, 19.354], [9.444, 7.379, 22.914], [6.916, 0.379, 23.115], [5.128, 5.704, 20.801], [8.962, 9.221, 13.129], [3.506, 9.337, 19.416], [0.191, 3.88, 24.508], [8.881, 8.78, 19.624], [2.78, 5.632, 23.403], [1.336, 5.633, 24.927], [9.448, 0.384, 22.918], [8.025, 9.266, 17.755], [4.194, 7.378, 22.919], [6.589, 2.126, 24.929], [3.202, 2.051, 19.556], [9.971, 1.373, 14.506], [10.26, 2.415, 20.641], [0.684, 0.418, 20.974], [3.758, 2.694, 17.634], [2.466, 5.66, 21.295], [8.414, 5.583, 16.688], [9.311, 0.363, 19.694], [0.191, 7.38, 24.5], [7.698, 8.897, 21.22], [1.663, 7.38, 23.108], [4.146, 9.128, 24.875], [8.03, 9.129, 23.395], [7.154, 5.402, 18.103], [7.123, 1.263, 18.69], [6.914, 7.379, 23.108], [1.338, 9.127, 24.925], [1.143, 7.325, 20.692], [9.395, 9.131, 24.87], [4.144, 5.633, 24.881], [7.565, 0.803, 15.843], [2.469, 9.089, 21.169], [3.334, 3.539, 13.28], [4.032, 4.643, 15.603], [3.655, 6.203, 10.932], [8.688, 2.187, 19.571], [1.955, 8.135, 14.65], [1.05, 3.507, 15.003], [10.165, 6.871, 14.075], [0.014, 8.589, 14.077], [1.155, 1.849, 14.442], [4.421, 0.537, 19.6], [10.399, 8.988, 15.805], [6.963, 0.113, 17.336], [4.864, 3.203, 16.341], [2.464, 7.168, 19.065], [7.574, 7.075, 19.248], [7.5, 5.58, 21.416], [10.108, 5.196, 15.576], [6.518, 3.414, 16.92], [5.124, 5.449, 18.032], [1.289, 2.081, 12.556], [7.507, 3.883, 19.387], [7.774, 2.279, 14.308], [5.361, 4.823, 11.981], [4.563, 4.636, 13.65], [4.758, 1.601, 15.479], [4.411, 8.818, 14.836], [1.153, 6.143, 16.574], [2.839, 9.246, 17.345]]}, "structure_after_r2SCAN": {"cell_angstrom": [10.5, 10.5, 30.0], "elements": "O O Si O O O O Si Si O O Si O O O Si O O Si Si Si O O Si O O O Si O O Si Si O O O O O Si Si O O O Si Si O O Si O O Si O O O O O O O O O Si O Si Si O O O O Si Si O O Si Hf O O O Hf Hf O O O Hf O Hf O Hf Hf O O Hf Hf O O O O Hf O O O O Hf Hf O Hf Hf O O O O O O O O O Hf Hf Hf Hf O O O O O Hf O O Hf O O O O Hf O O O Hf Hf O O O Hf O O O O O O O W O O O W W O O W W O O O Lu O O O O Lu O W O O O O", "tags": "10001011101011000110110111110011001110110101000100010101111001010000100011221212111121222222212221121212211211221112122212211111111212221122122111111111111111111111111111111", "positions_angstrom": [[0.635, 2.316, 9.986], [0.514, 7.755, 7.866], [7.578, 5.099, 5.904], [5.448, 2.96, 7.258], [0.963, 9.648, 12.725], [6.96, 9.418, 5.687], [9.789, 0.331, 11.072], [0.932, 3.169, 11.337], [3.378, 0.098, 9.382], [1.35, 4.02, 5.32], [9.448, 8.31, 10.808], [0.034, 3.964, 6.304], [5.945, 3.758, 14.345], [1.914, 1.194, 15.88], [3.249, 5.728, 5.55], [6.077, 6.374, 8.158], [7.47, 6.648, 5.33], [9.855, 6.086, 9.569], [9.773, 1.442, 9.914], [3.808, 7.034, 6.314], [8.78, 4.555, 12.432], [10.103, 3.957, 11.757], [5.039, 7.69, 5.485], [7.356, 2.225, 11.27], [2.056, 4.277, 11.066], [7.39, 9.841, 10.566], [8.511, 2.389, 10.159], [4.869, 5.256, 10.452], [6.71, 7.757, 7.591], [0.316, 5.029, 7.496], [6.284, 0.152, 9.634], [2.492, 10.165, 12.374], [4.504, 6.445, 7.688], [2.979, 3.756, 7.391], [2.836, 0.576, 13.707], [2.671, 0.253, 10.86], [8.753, 6.097, 11.97], [4.164, 3.02, 8.215], [9.864, 6.793, 11.016], [7.593, 1.298, 12.562], [4.05, 3.232, 5.067], [1.99, 6.077, 9.152], [5.555, 2.891, 5.652], [8.778, 9.633, 11.458], [9.461, 0.794, 8.498], [3.743, 1.508, 8.624], [9.966, 0.881, 6.968], [4.834, 9.905, 9.652], [0.534, 10.145, 6.656], [2.902, 4.169, 5.8], [2.411, 9.718, 8.395], [6.062, 6.098, 9.744], [6.595, 4.036, 5.14], [7.459, 3.723, 11.955], [0.008, 2.388, 6.692], [6.114, 1.617, 10.396], [3.374, 8.796, 12.454], [3.901, 6.518, 13.668], [0.948, 6.661, 11.516], [0.559, 6.25, 8.506], [9.084, 4.483, 5.738], [3.426, 8.056, 13.905], [1.488, 8.949, 7.31], [4.492, 3.978, 9.523], [8.576, 0.774, 6.158], [6.12, 1.372, 5.477], [6.996, 5.216, 7.439], [7.029, 0.372, 6.413], [2.142, 5.857, 10.734], [2.605, 8.134, 6.424], [6.599, 0.377, 8.037], [6.583, 7.89, 5.966], [3.717, 5.606, 19.466], [0.045, 8.158, 18.821], [6.637, 5.924, 24.937], [1.718, 0.676, 23.131], [6.3, 4.253, 21.117], [2.829, 9.423, 23.412], [8.854, 4.29, 14.025], [9.494, 4.174, 22.932], [9.365, 3.032, 18.08], [1.305, 8.046, 17.312], [7.639, 2.6, 21.261], [1.0, 4.395, 21.049], [4.194, 2.426, 24.901], [3.64, 10.519, 15.755], [0.242, 0.672, 24.518], [4.248, 0.676, 22.937], [9.443, 2.425, 24.892], [2.832, 2.425, 23.421], [8.079, 5.923, 23.409], [9.442, 5.928, 24.888], [6.638, 9.419, 24.937], [2.179, 2.412, 21.37], [1.386, 2.424, 24.945], [5.493, 0.67, 24.522], [4.245, 4.173, 22.937], [10.496, 9.307, 21.028], [5.303, 10.254, 17.115], [6.964, 4.171, 23.13], [6.412, 7.607, 20.965], [5.492, 7.67, 24.515], [5.086, 8.555, 19.844], [5.492, 4.172, 24.522], [8.08, 2.422, 23.414], [2.101, 4.25, 19.385], [10.515, 6.027, 20.702], [1.715, 4.174, 23.131], [4.608, 3.683, 20.119], [1.758, 0.747, 19.394], [9.492, 7.672, 22.926], [6.965, 0.672, 23.127], [5.168, 5.991, 20.762], [8.969, 9.29, 13.098], [3.536, 9.607, 19.401], [0.24, 4.173, 24.52], [8.92, 9.059, 19.658], [2.829, 5.925, 23.415], [1.384, 5.926, 24.939], [9.496, 0.677, 22.93], [8.056, 9.537, 17.804], [4.243, 7.671, 22.931], [6.637, 2.42, 24.941], [3.188, 2.329, 19.576], [9.988, 1.502, 14.475], [10.234, 2.758, 20.612], [0.658, 0.741, 20.994], [3.717, 2.984, 17.662], [2.507, 5.942, 21.311], [8.387, 5.814, 16.699], [9.305, 0.653, 19.735], [0.24, 7.673, 24.512], [7.734, 9.18, 21.237], [1.711, 7.674, 23.12], [4.195, 9.421, 24.887], [8.079, 9.422, 23.407], [7.128, 5.694, 18.118], [7.104, 1.524, 18.706], [6.963, 7.673, 23.12], [1.386, 9.42, 24.937], [1.198, 7.627, 20.729], [9.444, 9.424, 24.882], [4.193, 5.926, 24.892], [7.575, 1.031, 15.882], [2.553, 9.325, 21.174], [3.311, 3.598, 13.378], [4.072, 4.856, 15.592], [3.677, 6.284, 10.88], [8.671, 2.478, 19.567], [1.941, 8.217, 14.617], [1.021, 3.654, 14.962], [10.163, 6.981, 14.098], [0.031, 8.701, 14.087], [1.171, 1.992, 14.418], [4.418, 0.826, 19.543], [10.405, 9.153, 15.796], [6.956, 0.345, 17.371], [4.862, 3.415, 16.381], [2.492, 7.417, 19.062], [7.589, 7.35, 19.264], [7.514, 5.862, 21.432], [10.086, 5.337, 15.611], [6.5, 3.659, 16.972], [5.107, 5.715, 18.014], [1.299, 2.152, 12.519], [7.52, 4.163, 19.407], [7.781, 2.415, 14.287], [5.295, 4.827, 11.962], [4.541, 4.731, 13.66], [4.753, 1.792, 15.552], [4.391, 8.921, 14.859], [1.099, 6.313, 16.636], [2.826, 9.468, 17.329]]}, "run_times": ["melt and quench of 2 cells with the learned potential PET-MAD, 64 runs (173 atoms): 2,756 to 6,761 s each on 4 vCPUs (AMD EPYC, Intel Xeon).", "r²SCAN relaxation, 127 runs (173 atoms): 136 to 1,190 s each on 16 vCPUs (AMD EPYC, Intel Xeon).", "HSE06 single point, 4 runs (173 atoms): 491 to 932 s each on 16 vCPUs (AMD EPYC, Intel Xeon)."]}